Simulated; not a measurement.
{"formula": "Sr2PdH4", "space_group": "Pnma", "property": "orbital make-up of the electronic states", "method": {"name": "r²SCAN, with Löwdin's projections of the states", "program": "our DFT code", "known_error": "In our tests on 61 crystals, our DFT code and VASP agreed within 0.05 eV on a centre and 1 point on a share nine times in ten, but another choice of orbitals often changes a share by 10 to 60% of itself, and typically moves a centre by 0.1 eV, or by 0.3 for an early metal's d and 0.7 for a metal's p."}, "notes": ["Our DFT code projects the states on free atoms' orbitals, made orthogonal by Löwdin's method, and our own script averages over energy, so counts and shares are approximate.", "A shell's centre is the mean energy of the middle 80% of its filled states, over all its element's atoms, and its marks are the means around their 10% and 90% points. Its count includes its share of the bonds, so a formally empty shell has one too.", "Energies are from the valence-band top, and states are counted down to −12 eV. A shell may have gaps between its marks, so its centre is a mean and needn't be a level. Weight in a distant band can pull a mark far out, and the centre too.", "The shares of the highest filled and the lowest empty state are means over any states that are degenerate with them. Those within 0.3 eV can differ, since a flatter band nearby can outweigh that state.", "The rest of the states lies in shells that aren't named, such as most elements' outer s, or in no orbital, as between the atoms. Most metals' empty p shells aren't projected on, so their neighbours' counts and shares take in part of that weight.", "The empty d shell of Sr is projected on for the shares, and not for the counts.", "The d shell of Sr is wide enough to take in part of the neighbours' states, so its weight in the filled states can be too high.", "The remaining notes are on the crystal's structure and ground state.", "The gap in r²SCAN is typically 20 to 30% too narrow, by our tests."], "values": {"filled_shells": {"Pd 4d": {"electrons_per_atom": 9.6, "centre_eV": -2.43, "lower_mark_eV": -4.6, "upper_mark_eV": -0.7}, "H 1s": {"electrons_per_atom": 1.5, "centre_eV": -3.67, "lower_mark_eV": -5.3, "upper_mark_eV": -0.6}}, "shares_within_0.3_eV_of_the_valence_band_top_percent": {"Pd 4d": 41, "H 1s": 31, "Sr 4d": 22, "the rest": 6}, "shares_within_0.3_eV_of_the_conduction_band_bottom_percent": {"Sr 4d": 67, "Pd 4d": 9, "H 1s": 4, "the rest": 20}, "shares_of_the_highest_filled_state_percent": {"Pd 4d": 40, "H 1s": 38, "Sr 4d": 16, "the rest": 6}, "shares_of_the_lowest_empty_state_percent": {"Sr 4d": 63, "Pd 4d": 11, "H 1s": 3, "the rest": 23}}, "structure": {"cell": {"a": 7.614, "b": 5.49, "c": 9.693}, "sites": [["Sr", "4c", 0.0102, 0.25, 0.1689], ["Sr", "4c", 0.3502, 0.25, 0.9081], ["Pd", "4c", 0.2602, 0.25, 0.5835], ["H", "4c", 0.1766, 0.25, 0.4107], ["H", "4c", 0.4908, 0.25, 0.6013], ["H", "8d", 0.1751, 0.5162, 0.6571]], "relaxed_in": "r²SCAN", "starting_structure": "a calculated one from the Materials Project"}, "ground_state": {"method": "r²SCAN", "program": "our DFT code", "energy_above_hull_meV_per_atom": 0, "magnetic_order": "none"}, "run_times": {"this_property": ["Our DFT code, r²SCAN single point with density of states, 2 runs (28 atoms, 60 k-points, 480-point k-mesh for the density of states): 40 to 48 s each on 16 vCPUs (AMD EPYC).", "Of these, the runs added for the analysis of the shells (methods run: r²SCAN) used 13 vCPU-minutes.", "Of these, the runs added for the analysis of the band edges (methods run: r²SCAN) used 11 vCPU-minutes.", "A calculation may also rest on runs that weren't added for it."]}}